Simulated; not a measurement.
{"formula": "Y2O3", "space_group": "Pbca", "property": "relaxed structure and formation energy", "method": {"name": "r²SCAN", "program": "dft", "known_error": "On oxides and halides in our tests, it missed measured formation enthalpies by 0.07 eV per atom and volumes by 1% on average. Its competing phases and elements may have used any of our builds. Put on one zero, their energies agreed within 0.13 meV per atom in nine of ten, but about one magnetic run in fifty ended in another state."}, "notes": ["A learned potential took the relaxation's first steps, and DFT finished it. No distortion of lower symmetry was looked for, except any that an order of spins or orbitals brings, so the crystal may be unstable against one.", "The hull is built from a list of measured and predicted phases of these elements, in the same method. Most of those were relaxed by a learned potential and then loosely by DFT, which in a few left the potential's cell as it was.", "In our tests the cohesive energies of 22 transition metals missed by 0.4 eV per atom on average, and a compound carries its elements' errors in proportion.", "A label such as Y1 counts that element's sites, in the structure's order.", "The formation energy is relative to hcp Y (ferromagnetic in r²SCAN, unlike the real metal; the moments lower that metal by about 40 meV per Y atom) and O₂ molecules.", "The gap in r²SCAN is typically 20 to 30% too narrow, by our tests."], "structure": {"cell": {"a": 5.775, "b": 5.945, "c": 16.665}, "sites": [["Y", "8c", 0.0022, 0.2079, 0.0705], ["Y", "8c", 0.0049, 0.2391, 0.8176], ["O", "8c", 0.1421, 0.6578, 0.5528], ["O", "8c", 0.1448, 0.1248, 0.2005], ["O", "8c", 0.2075, 0.5184, 0.875]], "relaxed_in": "r²SCAN", "before_relaxation": {"source": "a calculated one from the Materials Project", "space_group": "Pbca", "cell": {"a": 5.772, "b": 5.946, "c": 16.659}, "sites": [["Y", "8c", 0.0025, 0.2082, 0.0705], ["Y", "8c", 0.0054, 0.2382, 0.8175], ["O", "8c", 0.142, 0.6575, 0.5528], ["O", "8c", 0.1454, 0.1248, 0.2006], ["O", "8c", 0.207, 0.518, 0.875]]}}, "values": {"formation_energy_eV_per_atom": -3.813, "energy_above_hull_meV_per_atom": 58, "cohesive_energy_eV_per_atom": 7.17, "band_gap_eV": 5.15, "gap_is_direct": false, "least_direct_gap_eV": 5.19, "density_g_per_cm3": 5.24, "volume_Å3_per_atom": 14.3, "magnetic_order": "none", "dimensions_of_bonding": 3, "is_polar": false, "nearest_neighbours_Å": {"Y–O": 2.22}, "neighbours": {"Y1": "6 O at 2.22 to 2.37 Å [YO₆ octahedron, angles 77 to 107°]", "Y2": "6 O at 2.24 to 2.37 Å [YO₆ octahedron, angles 76 to 110°]", "O1": "4 Y at 2.22 to 2.37 Å", "O2": "4 Y at 2.25 to 2.37 Å", "O3": "4 Y at 2.22 to 2.35 Å"}, "shortest_distances_of_other_pairs_Å": {"Y–Y": 3.25}, "lowest_mixture_of_other_formulas": [{"formula": "Y7O12", "space_group": "R-3", "share_of_atoms": 0.76, "formation_energy_eV_per_atom": -3.424, "structure_is_by_analogy": true}, {"formula": "YO", "space_group": "P6_3/mmc", "share_of_atoms": 0.24, "formation_energy_eV_per_atom": -2.989, "structure_is_from": "the Materials Project"}], "energy_above_that_mixture_meV_per_atom": -494}, "measured": ["Measured on Y2O3 (Ia-3): band gap 5.6 eV (approximate).", "Measured on Y2O3 (Ia-3): band gap 5.6 eV (approximate value).", "Measured on Y2O3 (cubic, Ia-3): band gap 5.6 eV.", "Measured on Y2O3 (Ia-3): band gap 5.5 eV.", "Measured on Y2O3 (Ia-3): cohesive energy 7.257 eV per atom (heats of formation).", "Measured on Y2O3 (Ia-3): density 5.01 g/cm³ (theoretical density).", "Measured on Y2O3 (cubic, Ia-3): density 5.03 g/cm³ (X-ray density).", "Measured on Y2O3 (bcc, Ia-3): density 5.03 g/cm³.", "Measured on Y2O3 (cubic, Ia-3): formation enthalpy -3.949 eV/atom (298 K).", "Measured on Y2O3 (C): formation enthalpy -1905.3 kJ/mol (298 K).", "Measured on Y2O3 (Ia-3): formation enthalpy -1905.3 kJ/mol (298 K).", "Measured on Y2O3 (Ia-3): volume 14.91 Å³/atom (diffraction).", "Measured on Y2O3 (Ia-3): volume 14.81 Å³/atom (diffraction).", "Measured on Y2O3 (Ia-3): volume 14.87 Å³/atom (diffraction)."], "notes_on_the_results": {"notes": ["Through its 6 O, Y1 shares a face with 1 Y, edges with 3 Y, and corners with 9 Y (Y–O–Y 115 to 133°). Through its 6 O, Y2 shares a face with 1 Y, edges with 2 Y, and corners with 11 Y (Y–O–Y 108 to 133°).", "The crystal lies 58 meV per atom above another structure of this formula, a measured one (COD 1513300) in space group Ia-3. That structure has a formation energy of −3.871 eV per atom and 14.9 Å³ per atom, and is listed with 40 atoms in its primitive cell. On its own mesh of k-points, that structure's gap is 4.7 eV in r²SCAN.", "No moments survive from a start with parallel spins.", "The band gap is indirect, from a point near k = (0, 0.33, 0) to Γ. The least direct gap lies at Γ. Here k is in the reciprocal axes of the conventional cell."]}, "run_times": {"relaxation_and_ground_state": ["The learned potential PET-MAD, first guess at the structure, which DFT may not use (40 atoms): 13 s on 4 vCPUs (AMD EPYC).", "r²SCAN single point, 2 runs (40 atoms): 8 s (18 k-points, spin-polarised) and 11 s (80 k-points) on 16 vCPUs (AMD EPYC).", "r²SCAN relaxation (40 atoms, 18 k-points, 5 steps): 10 s on 16 vCPUs (AMD EPYC).", "r²SCAN single point with band energies, 2 runs (40 atoms, 18 k-points): 12 s (bands at 30 k-points) and 15 s (bands at 49 k-points) on 16 vCPUs (AMD EPYC).", "Together these used 16 vCPU-minutes."]}}